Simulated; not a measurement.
{"formula": "Sc6Pd5Ge", "space_group": "Immm", "property": "surface energy and work function", "of": {"face": "(0 1 1)", "termination": "half a plane of Ge, with Sc at 0.50 Å beneath it as cut"}, "method": {"name": "r²SCAN on a slab", "program": "dft", "known_error": "In our r²SCAN tests, work functions were 0.2 eV too low on average and up to 0.7 (37 faces of 16 crystals), and five elements' mean surface energies within 21% of measurement; compounds' are untested."}, "notes": ["The surface stress is rough: in our test on one face of a metal, it went from 0.8 to 1.9 N/m with the mesh and the thickness.", "The cut leaves half of one plane on each side, and a face that ends in a whole plane can have very different values.", "The slab is bare and stoichiometric. A learned potential (PET-OMat) chose its cut and starting positions, from which r²SCAN relaxed it. A reconstruction may have been missed, and no other thickness was tried."], "values": {"surface_energy_J_per_m2": 1.51, "work_function_eV": 3.51, "tensile_surface_stress_averaged_over_directions_N_per_m": 0.8, "outer_atoms_move_out_from_slab_middle_A": {"Ge": -0.29}}, "structure": {"cell": {"a": 4.664, "b": 6.614, "c": 14.029}, "sites": [["Sc", "4g", 0, 0.2475, 0], ["Sc", "8l", 0, 0.2508, 0.3326], ["Pd", "2b", 0, 0.5, 0.5], ["Pd", "4i", 0, 0, 0.1659], ["Pd", "4j", 0.5, 0, 0.3315], ["Ge", "2c", 0.5, 0.5, 0]], "relaxed_in": "r²SCAN", "starting_structure": "a calculated one from the Alexandria database", "slab": {"atoms": 48, "thickness_A": 12.0, "surface_cell": {"a": 8.1, "b": 9.33, "gamma": 106.7}}}, "ground_state": {"method": "r²SCAN", "program": "dft", "energy_above_hull_meV_per_atom": 28, "magnetic_order": "none"}, "notes_on_the_results": {"notes": ["The cut breaks 22.1 Sc–Pd (2.86 to 2.89 Å), 13.8 Sc–Sc (3.29 to 3.34 Å), 11.1 Sc–Ge (2.87 Å) and 5.5 Pd–Pd (3.31 Å) bonds per nm², besides 8.3 Pd–Ge (3.31 to 3.32 Å) contacts, for the two new faces together.", "Another cut of this face gives 1.53 J/m², as the mean of its two sides."]}, "run_times": {"this_property": ["The learned potential PET-OMat, first guess at the structure, which DFT may not use (12 atoms): 10 s on 4 vCPUs (AMD EPYC).", "The learned potential PET-OMat, screening and relaxations of candidate slabs, 3 runs (at most 112 atoms): from 26 s (1 face) to 3.1 min (15 faces) on 16 vCPUs, summing to 4.6 min.", "r²SCAN relaxation in a fixed cell, 4 runs (cell with vacuum): from 38 s (60 atoms, 18 k-points, 5 steps) to 82 s (24 atoms, 64 k-points, 5 steps) on 16 vCPUs, summing to 3.8 min.", "r²SCAN single point, 8 runs: from 18 s (24 atoms, 108 k-points, cell with vacuum) to 1.8 min (24 atoms, 84 k-points, cell with vacuum) on 16 vCPUs, summing to 7.7 min.", "Together these used 4.3 vCPU-hours.", "These runs were for 4 cuts of its faces together."]}}